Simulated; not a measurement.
{"step": "Rh(cyclo[CH2CHCHCHCHCH])(EtCp)* → Rh(EtCp)* + cyclo[CH2CHCHCHCHCH]*", "abbreviations": {"EtCp": "ethylcyclopentadienyl, C7H9"}, "face": "Rh(111)", "about": "Part of a network of reactions for the thermal atomic layer deposition of Rh on itself. The slab was cut from the crystal at rev-vdW-DF2's lattice (a = 3.811 Å), and is 6.6 Å thick, with its lowest 50% of atoms held. In rev-vdW-DF2's tests of this slab with Cl, CO and an adatom, a finer k-mesh than the energies' moved an energy of adsorption by up to 0.01 eV (0.6%), a wider cell (where the site was the same) by 0.04 eV (2.1%), and more held layers by 0.06 eV (3.0%), where the percentages are of those energies' mean size. The clean slab has no moment in rev-vdW-DF2, but r²SCAN+rVV10 has a magnetic state that is 3 meV an atom lower, which isn't used.", "method": "Plane-wave PAW DFT in our DFT code. rev-vdW-DF2 made the structures and vibrations, from starts that learned potentials proposed, and r²SCAN+rVV10, optB88-vdW and RPBE are single points on those structures. optB88-vdW is close kin to rev-vdW-DF2, so their agreement shows little, and RPBE has no dispersion, so it binds large fragments too weakly. A star marks what is adsorbed. Each fragment is alone in its cell on a clean face, where a film that grows is crowded and rough. Energies are electronic, with no zero-point energy unless they say so. The slab is Rh100, with its lowest 50 atoms held, in a cell of 1.57 nm² by 25 Å, with a dipole correction. Its k-mesh is 2×2 shifted for structures and 3×3 for energies, which are extrapolated from a Gaussian smearing of 0.2 eV. Each energy had a search for lower electronic states. rev-vdW-DF2's also tested for a magnet, and the other methods have spin only where it found one. Wavenumbers are with the slab held still, so by the reduced mass the stretch of a bond to one of its atoms is too low, by up to about half where that atom is much the lighter. Reactants and products are each at their lowest found, and apart, from runs that aren't among those timed here. Atoms count as bonded within 1.22 times the sum of their covalent radii plus 0.1 Å, and hollows of different stacking aren't told apart.", "search": "The learned potential PET-MAD began 32 scans, and refined the lowest, which it also tried at 24 other places. Another learned potential climbed from 32 copies of the lowest tops. DFT tried 2 of the lowest paths, and a lower one may exist. Moves between sites and conformers are taken to be faster than the step. One calculator jumped between all these structures, which is the likely cause of any warning on its trajectory's energy.", "known_errors": ["Against 15 barriers of small molecules on Ru, Rh, Ir and NiAl, derived from measurements (three are those of functionals that match molecular beams, one of them RPBE), the mean absolute error was 0.41 eV (46% of the mean size) in rev-vdW-DF2, 0.50 (55%) in r²SCAN+rVV10, 0.35 (39%) in optB88-vdW and 0.16 (18%) in RPBE. On average rev-vdW-DF2 put the 7 from the gas 0.56 eV (77%) too low, the 5 splittings on the surface 0.29 eV (31%) too low and the 3 recombinations 0.28 eV (22%) too high. In rev-vdW-DF2, 29 differences between them of over 0.2 eV (0.87 on average) were 58% off, and 86% had the right sign. So rev-vdW-DF2 missed our pass mark (0.2 eV and 25%, with differences under 50% off and 85% right in sign). RPBE met it. Trends between faces are barely tested. No measured case had a halogen, a precursor or a large ligand, or was on Mo or a silicide.", "In all 26 whole reactions that were checked against tabulated enthalpies (of metal halides, carbonyls and RuO₄), all four methods put the way from the gaseous precursor to the film too far uphill, by a mean 1.6 to 1.9 eV a molecule (47% to 57% of the mean size). Their spread doesn't show this error, and how it's shared among the steps is unknown.", "A random 162 steps were searched again on PET-MAD alone, about three times as hard and from another seed. In rev-vdW-DF2 its top was over 0.1 eV lower (about 14% of a typical barrier) in 24, and that much higher in 11. Only 10 of the lower ones were converged saddles that lead to the products, and those were at most 0.5 eV lower.", "As a test of the program alone, VASP made r²SCAN+rVV10 single points on the same structures for 1099 steps of smaller fragments without spin. Its barriers differed from our DFT code's by a mean 0.004 eV (0.6% of their mean size), and by at most 0.03."], "outcome": "The top is a saddle that was converged on DFT's forces, with a negative curvature along its mode. DFT relaxations from its two sides gave the structures before and after it. Those could stop at 0.05 eV/Å, so either may be a shelf and no true minimum. The Rh–C distance is already 2.68 Å in the minimum before this saddle, which is past what counts as a bond. ", "top_above_the_reactants_eV": {"r²SCAN+rVV10": 0.67, "optB88-vdW": 0.58, "RPBE": 0.49}, "reaction_energy_eV": {"rev-vdW-DF2": -0.46, "r²SCAN+rVV10": -0.43, "optB88-vdW": -0.54, "RPBE": -1.2, "range": "0.77 eV, 117% of their mean size (0.11 eV without RPBE)", "signs": "agree"}, "rates": {"about": "By transition-state theory, at kT/h over the highest in free energy of the top and the two sides, with no tunnelling, diffusion or count of equivalent paths. Where two fragments meet, a constant is per site, and is to be multiplied by both coverages. The adsorbate's atoms vibrate harmonically on a rigid slab, with imaginary modes and those under 50 cm⁻¹ raised to that, which understates the entropy of what is loosely bound.", "°C": [200, 300, 400], "forward": {"rev-vdW-DF2_zero_point_change_to_the_top_eV": 0.01, "rev-vdW-DF2_prefactor_over_the_top_at_300_°C_per_s": "6.2e+12", "log10_rate_constant_per_s": {"rev-vdW-DF2": [6.2, 7.4, 8.2], "r²SCAN+rVV10": [5.5, 6.8, 7.7], "optB88-vdW": [6.5, 7.6, 8.4], "RPBE": [7.5, 8.4, 9.1], "range": [2.0, 1.6, 1.4], "range_without_RPBE": [1.0, 0.8, 0.7]}}, "backward": {"rev-vdW-DF2_zero_point_change_to_the_top_eV": -0.1, "rev-vdW-DF2_prefactor_over_the_top_at_300_°C_per_s": "5.3e+11", "log10_rate_constant_per_s": {"rev-vdW-DF2": [1.4, 3.2, 4.5], "r²SCAN+rVV10": [1.0, 2.9, 4.2], "optB88-vdW": [0.8, 2.7, 4.1], "RPBE": [-5.2, -2.2, -0.1], "range": [6.6, 5.4, 4.6], "range_without_RPBE": [0.6, 0.5, 0.4]}}}, "in_rev-vdW-DF2": {"apart": {"Rh(cyclo[CH2CHCHCHCHCH])(EtCp)*": "Rh to 3 Rh; C to 1 Rh (×7); C to 2 Rh", "Rh(EtCp)*": "Rh to 3 Rh", "cyclo[CH2CHCHCHCHCH]*": "C to 1 Rh (×5)"}, "along_the_path": {"before": {"eV_against_the_top_on_the_structures_mesh": -0.06, "parting_Rh1–C20_Å": 2.68, "bonded": "Rh to 3 Rh; C to 1 Rh (×7)"}, "top": {"eV_against_the_top_on_the_structures_mesh": 0.0, "parting_Rh1–C20_Å": 3.05, "bonded": "Rh to 3 Rh; C to 1 Rh (×7)"}, "after": {"eV_against_the_top_on_the_structures_mesh": -0.14, "parting_Rh1–C20_Å": 3.25, "bonded": "Rh to 3 Rh; C to 1 Rh (×7)"}}, "at_the_top": {"bonds_to_the_slab_Å": {"Rh1–Rh(s)": [2.55, 2.57, 2.58], "C10–Rh(s)": [2.11], "C12–Rh(s)": [2.21], "C18–Rh(s)": [2.15], "C20–Rh(s)": [2.48], "C22–Rh(s)": [2.14], "C27–Rh(s)": [2.13], "C29–Rh(s)": [2.24]}, "own_bonds_Å": {"C2–C6": 1.52, "Rh1–C9": 2.37, "C6–C9": 1.5, "C9–C10": 1.49, "C10–C12": 1.49, "Rh1–C14": 2.11, "C12–C14": 1.49, "Rh1–C16": 2.1, "C9–C16": 1.43, "C14–C16": 1.45, "C18–C20": 1.44, "C20–C22": 1.43, "C22–C24": 1.51, "C24–C27": 1.51, "C18–C29": 1.46, "C27–C29": 1.43}, "bader_charge_e": -0.17, "bader_charges_e": {"Rh1": 0.17, "C2": 0.03, "C6": 0.05, "C9": -0.05, "C10": -0.09, "C12": -0.13, "C14": -0.07, "C16": -0.11, "C18": -0.07, "C20": -0.09, "C22": -0.07, "C24": 0.05, "C27": -0.07, "C29": -0.1}, "work_function_eV": {"clean": 5.42, "with_it": 4.16}, "d_band_centre_of_the_bonded_atoms_when_clean_eV": -1.77, "largest_move_of_a_slab_atom_Å": 0.2, "wavenumbers_cm-1": "58i 39 64 76 101 103 106 132 136 159 192 199 235 241 269 322 325 353 391 408 422 444 531 532 546 555 571 621 743 744 747 787 791 797 817 823 824 835 863 883 898 901 913 924 945 960 984 987 1019 1034 1040 1055 1107 1115 1122 1129 1175 1212 1222 1248 1278 1288 1303 1338 1351 1354 1367 1376 1386 1389 1402 1424 1439 1446 2741 2765 2817 2850 2881 2886 2890 2927 2963 2993 3009 3020 3041 3042 3076 3095", "structure_Å": "Rh1 0.00 0.00 2.06; C2 -0.18 -3.27 3.89; H3 0.25 -2.61 4.66; H4 0.51 -3.32 3.03; H5 -0.25 -4.29 4.31; C6 -1.55 -2.80 3.41; H7 -1.87 -3.42 2.55; H8 -2.31 -2.98 4.21; C9 -1.68 -1.36 3.02; C10 -2.78 -0.92 2.12; H11 -3.77 -1.33 2.42; C12 -2.66 0.57 2.04; H13 -3.61 1.17 2.08; C14 -1.62 0.94 3.03; H15 -1.46 1.98 3.34; C16 -1.21 -0.23 3.77; H17 -0.68 -0.26 4.72; C18 4.31 0.45 2.17; H19 4.43 1.45 2.61; C20 3.03 -0.20 2.26; H21 2.18 0.44 2.54; C22 2.88 -1.62 2.31; H23 1.93 -1.97 2.73; C24 4.08 -2.44 2.72; H25 4.10 -2.53 3.83; H26 3.99 -3.49 2.35; C27 5.38 -1.84 2.25; H28 6.29 -2.38 2.54; C29 5.49 -0.42 2.12; H30 6.47 0.06 2.29; Rh(s) -1.53 0.89 0.18; Rh(s) -0.12 -1.52 -0.01; Rh(s) 1.21 0.89 0.00; Rh(s) -2.79 -1.48 0.09; Rh(s) 3.94 0.88 0.10; Rh(s) 2.59 -1.49 0.20; Rh(s) 5.36 -1.48 0.15"}}, "notes": ["Whatever has over nine atoms other than H is in a wider cell than the rest. Each energy is taken against its own cell's clean slab."], "doubts": ["Some of these results are doubtful; see the notes after them."], "notes_on_the_results": {"doubts": ["Rh(cyclo[CH2CHCHCHCHCH])(EtCp)* has a ring that lies on the slab, and holds its Rh by only one carbon, so it's well on the way to splitting."]}, "run_times": ["a search for a fragment's poses with the learned potential PET-MAD (130 atoms): 1,645 s on 16 vCPUs (Intel Xeon).", "a search for a step's saddles with the learned potential PET-MAD (130 atoms): 2,413 s on 16 vCPUs (Intel Xeon).", "rev-vdW-DF2 search for a saddle and its ends in our DFT code, with the learned potential PET-MAD choosing the steps, 3 runs (130 atoms): 1,279 to 1,443 s each on 16 vCPUs (AMD EPYC, Intel Xeon).", "rev-vdW-DF2 relaxation of a slab in our DFT code (100 atoms): 59 s on 16 vCPUs (AMD EPYC).", "rev-vdW-DF2 single point on a slab in our DFT code, with a search for lower electronic states, 3 runs (100 to 130 atoms): 37 to 4,498 s each on 16 vCPUs (AMD EPYC, Intel Xeon).", "r²SCAN+rVV10 single point on a slab in our DFT code, with a search for lower electronic states, 2 runs (100 to 130 atoms): 352 to 894 s each on 16 vCPUs (AMD EPYC, Intel Xeon).", "optB88-vdW single point on a slab in our DFT code, with a search for lower electronic states, 2 runs (100 to 130 atoms): 75 to 165 s each on 16 vCPUs (AMD EPYC).", "RPBE single point on a slab in our DFT code, with a search for lower electronic states, 2 runs (100 to 130 atoms): 57 to 146 s each on 16 vCPUs (AMD EPYC).", "searches for saddles and their ends with a learned potential, and not DFT (130 atoms): 28 s on one shared H100.", "rev-vdW-DF2 force constants of an adsorbate by finite differences in our DFT code, 5 runs (130 atoms): 1,289 to 5,870 s each on 16 vCPUs (AMD EPYC, Intel Xeon)."]}